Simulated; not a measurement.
{"subject": "A step of wet etching: the Si–As bond of SiF₃–AsH₂, attacked in water by peracetic acid, as an oxidant, with 3 further water molecules", "context": "The cluster is a free molecule that stands for one site of arsenic-doped silicon, with no lattice to hold it. The etchant is met in mixtures of HF, H₂O₂ and acetic acid. Clusters and etchants are crossed systematically, so this needn't be a workable etch, and one step's rate isn't a film's etch rate.", "cluster_smiles": "F[Si:1](F)(F)[AsH2:2]", "etchant_smiles": "[OH:3][O:4]C(C)=O", "numbered_atoms": "1 is the centre, 2 leaves it, and 3 or an atom like it attacks, and parts from 4. Protons on N, O, S and halogens are free to move, so the names are of the starting forms.", "total_charge": 0, "method": {"search": "A learned potential (OrbMol-v2), with a correction for the solvent that we fitted to DFT, searched at random for the complexes, intermediates and saddles, with protons passing directly or by way of the other molecules. It kept only paths on which the named etchant breaks the named bond, though a water may bind the centre too, and which leave the cluster's other bonds whole. So an attack by another of the molecules, on another bond or on a capping group may be faster. Most of that search ran on a quicker network that we taught to copy the potential, which then refined the lowest. All structures are closed shells, so no path by way of radicals, or of the solid's own electrons and holes, was searched.", "structures_and_vibrations": "B3LYP-D4 in PySCF, in a C-PCM continuum of water with SMD's radii (but at least 2 Å for metals), then converged the lowest candidates, followed each saddle downhill to both its ends by relaxations in short steps, and gave the vibrations, by differences of its forces. Its basis is def2-SVP on H to F, and def2-TZVP on heavier atoms without the main groups' f functions, with diffuse functions on N, chalcogens and halogens. Every structure, vibration and energy here is from DFT or beyond. ", "energies": "Final energies are single points by PySCF, in the def2-TZVPD basis with density fitting, in SMD's continuum of water at 25 °C, with SMD18's radii for Br and I and at least 2 Å for each metal. Elements past Kr have def2's scalar-relativistic core potentials, and there is no other relativity, no spin–orbit coupling and no counterpoise correction. The second continuum is C-PCM, with 1.2 times the van der Waals radii (1.32 Å for H, and at least 2.4 Å for metals) and no surface tensions. The values in a vacuum are on the same structures. There most ions with two or more negative charges don't bind their last electrons, which only the basis holds in. CCSD(T) is a composite estimate of its basis limit in a vacuum, with ωB97M-V's solvation energy added: Hartree–Fock in quadruple zeta, MP2's correlation extrapolated from triple and quadruple zeta (both by PySCF), and Psi4's DLPNO-CCSD(T) less its local MP2 in triple zeta, with its normal cut-offs, but for a tight one on pairs and looser ones on triples. The bases are jun-cc-pV(n+d)Z for H, B to F and Al to Cl, cc-pwCVnZ for the d block, and aug-cc-pwCVnZ less its highest diffuse shell for the heavier p block, with core potentials from Cu on. The d block's outer cores and the heavier p block's d shells are correlated, and other cores are frozen. On 14 small reactions of ours, the local approximation was 0.014 eV (0.6% of their mean size) from canonical CCSD(T) on average, and at most 0.04 eV (3%), and bound every complex a little too weakly.", "charges_and_bond_orders": "Charges, Wiberg's bond orders (both in intrinsic atomic orbitals) and frontier levels are ωB97M-V's in SMD. Atoms are numbered by their lines in that point's own structure, and angles are in degrees.", "free_energies": "A free energy adds to each method's energy the zero-point and thermal terms of a rigid rotor and harmonic oscillator, with Grimme's free-rotor entropy for soft modes, at 1 mol/L. Each state is the lowest arrangement that was found for it, with no symmetry number or entropy of conformers, so values are for one bond. Changes of conformer and of hydrogen bonds, the moves of protons away from an intermediate's centre or within the reactants' and products' complexes, and a metal's uptake of water are all taken to be fast.", "barriers_and_rates": "The barrier is the largest rise in free energy along the path, from the separate reactants, their complex, or any intermediate that is reached before that rise's top. B3LYP-D4, with estimated thermal terms, judges which minima off the path are so reached. But where such a minimum seemed deep enough to raise the barrier, and its way in lay within about 30 kJ/mol of that top, ωB97M-V at 25 °C settles it for all methods. Every method's barrier is along the path that is lowest by ωB97M-V, which needn't be its own lowest. Rates are Eyring's, with no tunnelling or recrossing. The continuum is that of pure water at 25 °C at every temperature, which is a rough stand-in for a hot or concentrated bath, and its own entropy is counted in the energy. Bringing molecules together costs a gas's entropy here, so a barrier from the separate reactants probably grows too fast with temperature, by roughly 15 kJ/mol in 100 K, and these rates give no reliable activation energy."}, "known_errors": "These calculations missed their check against measurements, in every method. On 31 measured rates of molecules in water, ωB97M-V's barriers are 13 kJ/mol (17%) off on average, which is over a hundredfold in rate. It orders 49 of 53 clearly different pairs of molecules' rates rightly, but its differences are about as far off as the measured ones are large. Against 19 etch rates of Si, Ge and their compounds, each taken as one site's barrier, it's 27 kJ/mol (30%) off, and orders only 16 of 21 clear pairs rightly, so it doesn't predict selectivities. Its 22 activation energies are 30 kJ/mol (51%) too low on average. No molecule tested an oxidation, fluoride's attack on Si, or any bond of Si or Ge but Si–O, and nothing tested HfO₂, ZrO₂, a low-k film or any III–V compound but AlN. In our oxidations by peroxides, ωB97M-V is on average 14 kJ/mol (about 12% of the barrier) above CCSD(T) at 100 highest saddles whose O–O is over 1.7 Å, by up to 49, but on average level with it at 292 shorter ones. So a barrier with a long O–O is probably too high, and its choice between two mechanisms with unlike O–O lengths is unreliable. The products' complex is the lowest oxidised form that was found, which may lie further steps beyond the last saddle. In our own tests, three new searches in place of the one, with an earlier and less thorough way of following them up, moved 102 barriers by 4 kJ/mol (6%) on average, 13 of them by over 10, and by at most 26. Converging and vibrating the structures again in a triple-zeta basis on every atom moved 21 smaller cases' barriers by 1.2 kJ/mol (1.4%) on average, and by at most 4. The forces leave out the grid's response. Adding it, on a finer grid, moved 34 structures' free energies by 0.3 kJ/mol on average (0.4% of a typical barrier), and by at most 3.", "separate_reactants": {"about": "The zero of every level is the cluster alone at 1 mol/L, and the etchant together with its waters at 1 mol/L, each in the continuum.", "cluster": {"centre": "Si2", "centre's_charge": 1.74, "centre's_neighbours": [{"atoms": "Si2–As5", "group": "AsH₂, which leaves", "length_ang": 2.336, "bond_order": 1.01, "charge": -0.01}, {"atoms": "Si2–F1", "group": "F", "length_ang": 1.605, "bond_order": 0.64, "charge": -0.58, "hydrogen_bonds_accepted": 0, "angle_from_the_leaving_atom": 117}, {"atoms": "Si2–F3", "group": "F", "length_ang": 1.605, "bond_order": 0.64, "charge": -0.58, "hydrogen_bonds_accepted": 0, "angle_from_the_leaving_atom": 112}, {"atoms": "Si2–F4", "group": "F", "length_ang": 1.605, "bond_order": 0.64, "charge": -0.58, "hydrogen_bonds_accepted": 0, "angle_from_the_leaving_atom": 112}], "highest_filled_eV": -10.052, "lowest_empty_eV": 0.821}, "etchant_with_its_waters": {"molecules": "C₂H₄O₃ + 3 H₂O", "highest_filled_eV": -11.032}}, "mechanism": "oxidation in several steps", "lowest_path_found": [{"point": "the reactants' complex", "molecules": "AsSiH₂F₃ + C₂H₄O₃ + 3 H₂O", "free_energy_at_25_C_kJ_per_mol": {"ωB97M-V": 32.6, "PBE0-D3(BJ)": 36.5, "r²SCAN-D4": 32.5, "LC-ωPBE-D3(BJ)": 34.5, "ωB97M-V in C-PCM": 35.2}, "energy_without_thermal_terms_by_ωB97M-V_kJ_per_mol": -24.7, "centre": "Si2", "centre's_charge": 1.71, "centre's_neighbours": [{"atoms": "Si2–As5", "group": "AsH₂, which leaves", "length_ang": 2.342, "bond_order": 1.0, "charge": -0.02}, {"atoms": "Si2–F1", "group": "F", "length_ang": 1.606, "bond_order": 0.63, "charge": -0.58, "hydrogen_bonds_accepted": 0, "angle_from_the_leaving_atom": 118}, {"atoms": "Si2–F3", "group": "F", "length_ang": 1.607, "bond_order": 0.63, "charge": -0.58, "hydrogen_bonds_accepted": 0, "angle_from_the_leaving_atom": 121}, {"atoms": "Si2–F4", "group": "F", "length_ang": 1.623, "bond_order": 0.61, "charge": -0.59, "hydrogen_bonds_accepted": 0, "angle_from_the_leaving_atom": 106}]}, {"point": "saddle 1", "what": "Between the two ends of its descents, Si2–O6 forms and H16 moves from O6 to O13.", "unstable_mode_per_cm": "244i", "that_mode_mostly_changes": ["O13–H16", "O6–H16"], "free_energy_at_25_C_kJ_per_mol": {"ωB97M-V": 41.3, "PBE0-D3(BJ)": 40.9, "r²SCAN-D4": 32.2, "LC-ωPBE-D3(BJ)": 38.3, "ωB97M-V in C-PCM": 47.2}, "energy_without_thermal_terms_by_ωB97M-V_kJ_per_mol": -15.4, "centre": "Si2", "centre's_charge": 1.7, "centre's_neighbours": [{"atoms": "Si2–As5", "group": "AsH₂, which leaves", "length_ang": 2.355, "bond_order": 0.96, "charge": -0.07}, {"atoms": "Si2–F1", "group": "F", "length_ang": 1.655, "bond_order": 0.56, "charge": -0.62, "hydrogen_bonds_accepted": 0, "angle_from_the_leaving_atom": 99}, {"atoms": "Si2–F3", "group": "F", "length_ang": 1.622, "bond_order": 0.61, "charge": -0.59, "hydrogen_bonds_accepted": 0, "angle_from_the_leaving_atom": 126}, {"atoms": "Si2–F4", "group": "F", "length_ang": 1.625, "bond_order": 0.6, "charge": -0.59, "hydrogen_bonds_accepted": 0, "angle_from_the_leaving_atom": 118}, {"atoms": "Si2–O6", "group": "OH(O)", "length_ang": 2.088, "bond_order": 0.29, "charge": -0.4, "hydrogen_bonds_accepted": 0, "angle_from_the_leaving_atom": 87}], "other_changing_bonds": [{"atoms": "O6–H16", "length_ang": 1.145, "bond_order": 0.48}, {"atoms": "O13–H16", "length_ang": 1.278, "bond_order": 0.35}]}, {"point": "intermediate 1", "what": "an adduct", "molecules": "AsSiC₂H₅O₃F₃⁻ + H₃O⁺ + 2 H₂O", "free_energy_at_25_C_kJ_per_mol": {"ωB97M-V": 28.6, "PBE0-D3(BJ)": 24.5, "r²SCAN-D4": 11.9, "LC-ωPBE-D3(BJ)": 25.4, "ωB97M-V in C-PCM": 39.0}, "energy_without_thermal_terms_by_ωB97M-V_kJ_per_mol": -32.1, "centre": "Si2", "centre's_charge": 1.71, "centre's_neighbours": [{"atoms": "Si2–As5", "group": "AsH₂, which leaves", "length_ang": 2.391, "bond_order": 0.88, "charge": -0.14}, {"atoms": "Si2–F1", "group": "F", "length_ang": 1.691, "bond_order": 0.52, "charge": -0.64, "hydrogen_bonds_accepted": 0, "angle_from_the_leaving_atom": 90}, {"atoms": "Si2–F3", "group": "F", "length_ang": 1.641, "bond_order": 0.59, "charge": -0.6, "hydrogen_bonds_accepted": 0, "angle_from_the_leaving_atom": 122}, {"atoms": "Si2–F4", "group": "F", "length_ang": 1.64, "bond_order": 0.59, "charge": -0.6, "hydrogen_bonds_accepted": 0, "angle_from_the_leaving_atom": 129}, {"atoms": "Si2–O6", "group": "O(O)", "length_ang": 1.811, "bond_order": 0.49, "charge": -0.52, "hydrogen_bonds_accepted": 1, "angle_from_the_leaving_atom": 86}]}, {"point": "saddle 2", "what": "Between the two ends of its descents, As5–O6 forms, Si2–As5 breaks, O6–O7 breaks and H20 moves from O11 to O10.", "unstable_mode_per_cm": "453i", "that_mode_mostly_changes": ["O6–O7", "As5–O6"], "free_energy_at_25_C_kJ_per_mol": {"ωB97M-V": 68.6, "PBE0-D3(BJ)": 50.7, "r²SCAN-D4": 13.5, "LC-ωPBE-D3(BJ)": 84.5, "ωB97M-V in C-PCM": 74.3}, "energy_without_thermal_terms_by_ωB97M-V_kJ_per_mol": 9.2, "centre": "Si2", "centre's_charge": 1.77, "centre's_neighbours": [{"atoms": "Si2–As5", "group": "AsH₂, which leaves", "length_ang": 2.469, "bond_order": 0.72, "charge": -0.06}, {"atoms": "Si2–F1", "group": "F", "length_ang": 1.64, "bond_order": 0.58, "charge": -0.58, "hydrogen_bonds_accepted": 1, "angle_from_the_leaving_atom": 117}, {"atoms": "Si2–F3", "group": "F", "length_ang": 1.65, "bond_order": 0.57, "charge": -0.58, "hydrogen_bonds_accepted": 1, "angle_from_the_leaving_atom": 138}, {"atoms": "Si2–F4", "group": "F", "length_ang": 1.664, "bond_order": 0.54, "charge": -0.62, "hydrogen_bonds_accepted": 0, "angle_from_the_leaving_atom": 86}, {"atoms": "Si2–O6", "group": "O(O)", "length_ang": 1.697, "bond_order": 0.63, "charge": -0.55, "hydrogen_bonds_accepted": 0, "angle_from_the_leaving_atom": 78}], "other_changing_bonds": [{"atoms": "As5–O6", "length_ang": 2.677, "bond_order": 0.18}, {"atoms": "O6–O7", "length_ang": 1.66, "bond_order": 0.72}]}, {"point": "the products' complex", "molecules": "AsSiC₂H₈O₄F₃ + 2 H₂O", "free_energy_at_25_C_kJ_per_mol": {"ωB97M-V": -384.5, "PBE0-D3(BJ)": -358.2, "r²SCAN-D4": -369.6, "LC-ωPBE-D3(BJ)": -384.1, "ωB97M-V in C-PCM": -372.5}, "energy_without_thermal_terms_by_ωB97M-V_kJ_per_mol": -448.0, "centre": "Si2", "centre's_charge": 1.95, "centre's_neighbours": [{"atoms": "Si2–As5", "group": "AsH₂(O), which leaves", "length_ang": 3.333, "bond_order": 0, "charge": 0.61}, {"atoms": "Si2–F1", "group": "F", "length_ang": 1.672, "bond_order": 0.53, "charge": -0.64, "hydrogen_bonds_accepted": 0}, {"atoms": "Si2–F3", "group": "F", "length_ang": 1.666, "bond_order": 0.54, "charge": -0.63, "hydrogen_bonds_accepted": 0}, {"atoms": "Si2–F4", "group": "F", "length_ang": 1.676, "bond_order": 0.54, "charge": -0.64, "hydrogen_bonds_accepted": 0}, {"atoms": "Si2–O6", "group": "OH(As)", "length_ang": 1.83, "bond_order": 0.45, "charge": -0.76, "hydrogen_bonds_accepted": 0}, {"atoms": "Si2–O7", "group": "O(C)", "length_ang": 1.815, "bond_order": 0.47, "charge": -0.65, "hydrogen_bonds_accepted": 0}, {"atoms": "Si2–O11", "group": "OH₂", "length_ang": 1.843, "bond_order": 0.44, "charge": -0.72, "hydrogen_bonds_accepted": 0}]}], "barrier": {"at_25_C_kJ_per_mol": {"ωB97M-V": 68.6, "PBE0-D3(BJ)": 50.7, "r²SCAN-D4": 32.5, "LC-ωPBE-D3(BJ)": 84.5, "ωB97M-V in C-PCM": 74.3}, "range_over_the_methods_kJ_per_mol": 52.0, "that_range_as_percent_of_ωB97M-V's_barrier": 76, "by_ωB97M-V_it_runs": "from the separate reactants to saddle 2", "its_parts_by_ωB97M-V_kJ_per_mol": {"energy_in_a_vacuum": 16.0, "the_continuum": -6.8, "zero_point_energy": 3.4, "thermal_enthalpy": -0.9, "minus_T_times_entropy": 56.8}, "the_same_rise_by_the_structures'_B3LYP-D4_kJ_per_mol": 38.7}, "rates": [{"celsius": 25, "barrier_by_ωB97M-V_kJ_per_mol": 68.6, "log10_of_the_rate_per_second_with_1_mol_per_L_of_etchant": {"ωB97M-V": 0.8, "PBE0-D3(BJ)": 3.9, "r²SCAN-D4": 7.1, "LC-ωPBE-D3(BJ)": -2.0, "ωB97M-V in C-PCM": -0.2}, "log10_of_the_dilute_rate_constant_from_the_separate_reactants_by_ωB97M-V_L_per_mol_s": 0.8}, {"celsius": 80, "barrier_by_ωB97M-V_kJ_per_mol": 79.2, "log10_of_the_rate_per_second_with_1_mol_per_L_of_etchant": {"ωB97M-V": 1.2, "PBE0-D3(BJ)": 3.8, "r²SCAN-D4": 6.5, "LC-ωPBE-D3(BJ)": -1.2, "ωB97M-V in C-PCM": 0.3}}], "another_path": {"mechanism": "oxidation in several steps", "points": ["the reactants' complex", {"point": "held point 1", "what": "No lower saddle was found for this part, in which Si2–O13 forms. In its place this is the structure relaxed with Si2–O13 held apart, from which DFT falls to the bonded side when it's let go.", "force_left_on_that_bond_eV_per_ang": 0.05, "free_energy_at_25_C_kJ_per_mol": {"ωB97M-V": 34.8, "PBE0-D3(BJ)": 39.1, "r²SCAN-D4": 37.2, "LC-ωPBE-D3(BJ)": 36.7, "ωB97M-V in C-PCM": 46.9}, "energy_without_thermal_terms_by_ωB97M-V_kJ_per_mol": -16.6, "centre": "Si2", "centre's_charge": 1.72, "centre's_neighbours": [{"atoms": "Si2–As5", "group": "AsH₂, which leaves", "length_ang": 2.341, "bond_order": 1.01, "charge": -0.01}, {"atoms": "Si2–F1", "group": "F", "length_ang": 1.608, "bond_order": 0.62, "charge": -0.57, "hydrogen_bonds_accepted": 0, "angle_from_the_leaving_atom": 114}, {"atoms": "Si2–F3", "group": "F", "length_ang": 1.607, "bond_order": 0.64, "charge": -0.58, "hydrogen_bonds_accepted": 0, "angle_from_the_leaving_atom": 112}, {"atoms": "Si2–F4", "group": "F", "length_ang": 1.604, "bond_order": 0.64, "charge": -0.57, "hydrogen_bonds_accepted": 0, "angle_from_the_leaving_atom": 117}, {"atoms": "Si2–O13", "group": "OH₂", "length_ang": 3.368, "bond_order": 0, "charge": -0.83, "hydrogen_bonds_accepted": 0, "angle_from_the_leaving_atom": 73}], "other_imaginary_modes_counted_as_real_per_cm": ["16i"]}, {"point": "intermediate 2", "what": "an adduct", "molecules": "AsSiH₄OF₃ + C₂H₄O₃ + 2 H₂O", "free_energy_at_25_C_kJ_per_mol": {"ωB97M-V": 27.6, "PBE0-D3(BJ)": 30.5, "r²SCAN-D4": 24.8, "LC-ωPBE-D3(BJ)": 25.3, "ωB97M-V in C-PCM": 37.9}, "energy_without_thermal_terms_by_ωB97M-V_kJ_per_mol": -30.6, "centre": "Si2", "centre's_charge": 1.7, "centre's_neighbours": [{"atoms": "Si2–As5", "group": "AsH₂, which leaves", "length_ang": 2.368, "bond_order": 0.94, "charge": -0.1}, {"atoms": "Si2–F1", "group": "F", "length_ang": 1.674, "bond_order": 0.54, "charge": -0.63, "hydrogen_bonds_accepted": 0, "angle_from_the_leaving_atom": 95}, {"atoms": "Si2–F3", "group": "F", "length_ang": 1.633, "bond_order": 0.6, "charge": -0.6, "hydrogen_bonds_accepted": 0, "angle_from_the_leaving_atom": 119}, {"atoms": "Si2–F4", "group": "F", "length_ang": 1.63, "bond_order": 0.6, "charge": -0.59, "hydrogen_bonds_accepted": 0, "angle_from_the_leaving_atom": 128}, {"atoms": "Si2–O12", "group": "OH₂", "length_ang": 1.957, "bond_order": 0.37, "charge": -0.7, "hydrogen_bonds_accepted": 1, "angle_from_the_leaving_atom": 88}]}, {"point": "saddle 3", "what": "Between the two ends of its descents, Si2–O6 forms, Si2–O7 forms, As5–O6 forms, Si2–As5 breaks and O6–O7 breaks.", "unstable_mode_per_cm": "404i", "that_mode_mostly_changes": ["O6–O7", "As5–O6", "Si2–O6"], "free_energy_at_25_C_kJ_per_mol": {"ωB97M-V": 72.8, "PBE0-D3(BJ)": 66.9, "r²SCAN-D4": 31.0, "LC-ωPBE-D3(BJ)": 80.0, "ωB97M-V in C-PCM": 78.3}, "energy_without_thermal_terms_by_ωB97M-V_kJ_per_mol": 14.7, "centre": "Si2", "centre's_charge": 1.73, "centre's_neighbours": [{"atoms": "Si2–As5", "group": "AsH₂, which leaves", "length_ang": 2.466, "bond_order": 0.73, "charge": -0.16}, {"atoms": "Si2–F1", "group": "F", "length_ang": 1.664, "bond_order": 0.53, "charge": -0.63, "hydrogen_bonds_accepted": 0, "angle_from_the_leaving_atom": 93}, {"atoms": "Si2–F3", "group": "F", "length_ang": 1.678, "bond_order": 0.53, "charge": -0.63, "hydrogen_bonds_accepted": 0, "angle_from_the_leaving_atom": 90}, {"atoms": "Si2–F4", "group": "F", "length_ang": 1.664, "bond_order": 0.55, "charge": -0.62, "hydrogen_bonds_accepted": 0, "angle_from_the_leaving_atom": 171}, {"atoms": "Si2–O6", "group": "OH(O)", "length_ang": 1.919, "bond_order": 0.38, "charge": -0.39, "hydrogen_bonds_accepted": 0, "angle_from_the_leaving_atom": 82}, {"atoms": "Si2–O7", "group": "O(C)(O)", "length_ang": 3.073, "bond_order": 0, "charge": -0.23, "hydrogen_bonds_accepted": 0, "angle_from_the_leaving_atom": 107}, {"atoms": "Si2–O11", "group": "OH₂", "length_ang": 1.896, "bond_order": 0.4, "charge": -0.71, "hydrogen_bonds_accepted": 0, "angle_from_the_leaving_atom": 90}], "other_changing_bonds": [{"atoms": "As5–O6", "length_ang": 2.905, "bond_order": 0.1}, {"atoms": "O6–O7", "length_ang": 1.567, "bond_order": 0.83}]}, "the products' complex"], "barrier_at_25_C_kJ_per_mol": {"ωB97M-V": 72.8, "PBE0-D3(BJ)": 66.9, "r²SCAN-D4": 37.2, "LC-ωPBE-D3(BJ)": 80.0, "ωB97M-V in C-PCM": 78.3}}, "net_reaction": {"about": "That bond's reaction with the neutral reagent, between separate molecules in the continuum with no explicit water, each at 1 mol/L but for water, which is pure. The path's own products may differ from these, as by taking up water. Against eight measured equilibria, ωB97M-V's net reactions are 28 kJ/mol (109%) too favourable for the four in which HF replaces a borate's OH, and 6 (47%) off on average for the rest.", "smiles": "CC(=O)OO + F[Si](F)(F)[AsH2] >> CC(=O)O + F[Si](F)(F)O[AsH2]", "free_energy_at_25_C_kJ_per_mol": {"ωB97M-V": -393.7, "PBE0-D3(BJ)": -372.1, "r²SCAN-D4": -373.7, "LC-ωPBE-D3(BJ)": -387.8, "CCSD(T)": -398.6, "ωB97M-V in C-PCM": -386.7}, "energy_without_thermal_terms_by_ωB97M-V_kJ_per_mol": -400.9}, "other_saddles_or_held_points": {"about": "These are the structures' own B3LYP-D4 energies, with no thermal terms, above the reactants' complex. None is on the paths above.", "list": [{"between": ["the products' complex", "an adduct"], "is_a_saddle": true, "energy_kJ_per_mol": 27.2, "changing_bonds_ang": ["Si–As 2.47", "As–O 2.82", "O–O 1.55", "O–H 1.09", "O–H 1.38"]}, {"between": ["intermediate 1", "an adduct"], "is_a_saddle": true, "energy_kJ_per_mol": 27.9, "changing_bonds_ang": ["Si–O 2.90"]}, {"between": ["the products' complex", "intermediate 2"], "is_a_saddle": true, "energy_kJ_per_mol": 35.8, "changing_bonds_ang": ["Si–As 2.48", "Si–O 1.84", "As–O 2.88", "O–O 1.57", "O–H 1.24", "O–H 1.17"]}]}, "starts_in_the_search": 6789, "series": ["SiF₃ bound to a dopant, in which what changes is the group that leaves", "SiF₃–AsH₂ with each etchant"], "structures_ang": {"the separate cluster": ["F -1.300 -0.620 1.153", "Si 0.124 0.010 0.760", "F 0.195 1.382 1.590", "F 1.194 -0.956 1.465", "As 0.564 0.317 -1.513", "H 0.035 -1.090 -1.782", "H -0.812 0.956 -1.673"], "the reactants' complex": ["F -0.131 -1.059 1.023", "Si -0.557 -0.095 2.235", "F 0.727 0.069 3.189", "F -1.466 -1.115 3.110", "As -1.941 1.729 1.745", "O 0.255 1.279 -1.762", "O -1.088 0.831 -1.566", "C -1.251 -0.492 -1.782", "C -2.667 -0.892 -1.506", "O -0.355 -1.235 -2.128", "O 2.447 -1.087 -2.029", "O 3.228 -0.246 0.442", "O 1.084 1.319 0.721", "H -2.547 1.651 3.143", "H -0.875 2.728 2.167", "H 0.583 1.346 -0.807", "H -2.971 -1.660 -2.230", "H -2.695 -1.333 -0.496", "H -3.349 -0.034 -1.537", "H 2.674 -2.001 -2.257", "H 1.466 -1.050 -2.074", "H 3.203 -0.994 1.059", "H 2.980 -0.627 -0.439", "H 1.321 2.185 1.088", "H 1.927 0.784 0.692"], "saddle 1": ["F 1.443 3.061 -2.254", "Si 0.668 1.921 -1.338", "F -0.728 2.739 -1.229", "F 1.610 2.139 -0.033", "As 1.065 0.043 -2.703", "O -0.202 0.604 0.029", "O -1.520 0.169 -0.282", "C -1.636 -1.183 -0.243", "C -3.015 -1.596 -0.651", "O -0.727 -1.922 0.065", "O 2.211 -0.076 2.770", "O 2.043 -1.560 0.491", "O -0.148 0.999 2.417", "H -0.382 -0.417 -2.698", "H 0.912 0.835 -3.994", "H -0.208 0.839 1.150", "H -3.721 -0.757 -0.624", "H -2.953 -1.983 -1.681", "H -3.351 -2.410 0.005", "H 2.296 -0.691 3.515", "H 2.218 -0.644 1.955", "H 2.419 -1.105 -0.279", "H 1.077 -1.574 0.315", "H -0.129 1.946 2.631", "H 0.758 0.625 2.667"], "intermediate 1": ["F 3.447 1.830 -0.995", "Si 2.021 0.927 -0.897", "F 2.787 -0.255 -0.055", "F 2.078 0.570 -2.496", "As 0.942 2.764 0.188", "O 0.441 0.063 -0.707", "O 0.496 -1.328 -1.124", "C 0.312 -2.188 -0.112", "C 0.374 -3.606 -0.597", "O 0.119 -1.856 1.044", "O -2.217 0.534 -0.871", "O -0.382 0.375 2.510", "O -2.512 1.228 1.518", "H -0.430 2.613 -0.443", "H 1.421 3.777 -0.843", "H -1.232 0.436 -0.917", "H 0.496 -3.668 -1.685", "H -0.548 -4.119 -0.287", "H 1.223 -4.098 -0.097", "H -2.438 0.982 0.494", "H -2.443 1.229 -1.510", "H 0.309 1.052 2.417", "H -0.113 -0.364 1.910", "H -1.607 0.901 1.967", "H -2.545 2.199 1.588"], "saddle 2": ["F -1.283 0.753 1.244", "Si -0.421 -0.417 2.004", "F -0.756 -1.805 1.178", "F -1.597 -0.755 3.132", "As 0.982 0.271 3.915", "O 1.085 -0.144 1.273", "O 0.992 -0.238 -0.382", "C 1.395 0.858 -0.978", "C 2.054 1.949 -0.197", "O 1.193 0.927 -2.201", "O -0.980 -0.404 -2.788", "O -2.520 1.002 -1.301", "O -0.953 -2.634 -1.521", "H 1.085 -1.164 4.423", "H 2.396 0.282 3.363", "H -0.820 -2.398 -0.582", "H 2.869 1.544 0.416", "H 1.317 2.391 0.490", "H 2.427 2.717 -0.886", "H -0.081 0.046 -2.651", "H -0.932 -1.322 -2.322", "H -3.436 0.684 -1.256", "H -2.169 0.912 -0.394", "H -0.204 -3.207 -1.750", "H -1.643 0.152 -2.230"], "the products' complex": ["F -0.246 -2.186 -1.497", "Si -0.144 -0.527 -1.315", "F -1.168 -0.211 -2.592", "F 1.231 -0.416 -2.267", "As -2.839 0.802 0.125", "O -1.588 -0.590 -0.194", "O -0.083 1.258 -0.995", "C 0.578 2.022 -0.178", "C 0.299 3.489 -0.326", "O 1.377 1.586 0.672", "O 0.897 -0.838 0.173", "O 2.784 -2.637 -0.042", "O -1.511 -2.278 1.789", "H -3.736 -0.134 0.930", "H -2.128 1.310 1.378", "H 3.507 -2.490 0.589", "H -0.777 3.664 -0.173", "H 0.883 4.076 0.392", "H 0.539 3.801 -1.355", "H 1.266 0.034 0.535", "H 1.642 -1.511 0.073", "H 3.210 -2.622 -0.915", "H -1.878 -1.883 2.597", "H -1.526 -1.234 0.584", "H -0.590 -2.486 2.012"], "held point 1": ["F -0.568 -0.074 -1.369", "Si -1.933 0.718 -1.059", "F -2.677 0.727 -2.483", "F -1.469 2.238 -0.842", "As -3.240 -0.260 0.619", "O 2.861 -1.069 0.221", "O 1.574 -1.546 0.620", "C 1.002 -2.395 -0.281", "C -0.291 -2.921 0.261", "O 1.511 -2.674 -1.342", "O 1.261 2.909 0.674", "O 2.188 1.052 -1.146", "O -0.072 0.655 1.748", "H -3.169 1.024 1.435", "H -4.499 0.184 -0.122", "H 2.624 -0.226 -0.297", "H -0.105 -3.933 0.656", "H -1.017 -2.994 -0.560", "H -0.686 -2.289 1.065", "H 0.681 3.599 0.315", "H 1.923 3.381 1.203", "H 1.882 1.757 -0.527", "H 1.382 0.767 -1.606", "H 0.453 -0.084 1.398", "H 0.386 1.455 1.417"], "intermediate 2": ["F 3.374 0.070 -0.375", "Si 1.766 -0.228 -0.729", "F 2.105 -1.676 -1.404", "F 1.357 -0.380 0.841", "As 1.519 1.673 -2.120", "O -1.999 0.942 0.148", "O -1.150 1.467 1.171", "C -1.044 0.659 2.255", "C -0.209 1.316 3.309", "O -1.575 -0.429 2.336", "O -0.644 -0.833 -3.629", "O -0.114 -0.651 -1.070", "O -1.223 -2.467 0.404", "H 0.201 2.115 -1.508", "H 2.362 2.568 -1.223", "H -1.349 0.441 -0.412", "H 0.319 2.197 2.927", "H 0.504 0.576 3.700", "H -0.878 1.618 4.131", "H -0.130 -0.123 -4.047", "H -0.301 -1.651 -4.025", "H -0.484 -1.450 -0.558", "H -0.342 -0.770 -2.047", "H -1.438 -1.854 1.138", "H -0.627 -3.129 0.789"], "saddle 3": ["F 0.294 -2.296 -2.174", "Si -0.382 -0.955 -1.458", "F -1.286 -0.509 -2.799", "F 0.840 0.093 -1.877", "As -2.316 -2.213 -0.586", "O -1.170 0.451 -0.417", "O -0.585 1.904 -0.349", "C 0.481 2.007 0.447", "C 1.022 3.408 0.429", "O 0.958 1.084 1.088", "O 0.608 -1.373 0.104", "O 2.948 -2.508 -0.210", "O -2.179 0.494 1.854", "H -2.104 -2.135 0.917", "H -3.400 -1.146 -0.601", "H 2.869 -3.473 -0.290", "H 0.296 4.128 0.032", "H 1.323 3.680 1.450", "H 1.917 3.403 -0.214", "H 0.770 -0.547 0.632", "H 1.505 -1.814 -0.049", "H 3.382 -2.228 -1.032", "H -1.467 0.474 2.516", "H -1.612 0.371 0.557", "H -2.709 -0.303 2.025"]}, "run_times": ["search by a learned potential (OrbMol-v2) plus a model of solvation (25 atoms): 631 s on 32 vCPUs (AMD EPYC).", "convergence of saddles, with the descents to their ends, by B3LYP-D4 in C-PCM water, in PySCF, 7 runs (25 atoms): 397 to 1,708 s each on 8 vCPUs (AMD EPYC).", "relaxation of the lowest candidates by B3LYP-D4 in C-PCM water, in PySCF, 5 runs (25 atoms): 347 to 684 s each on 8 vCPUs (AMD EPYC).", "vibrations by B3LYP-D4 in C-PCM water, in PySCF, 10 runs (18 to 25 atoms): 214 to 1,541 s each on 16 vCPUs (AMD EPYC, Intel Xeon).", "def2-TZVPD single points in PySCF, in four functionals in SMD water, and in ωB97M-V also in C-PCM and a vacuum, 12 runs (25 atoms): 470 to 1,098 s each on 8 vCPUs (AMD EPYC, Intel Xeon).", "search by a learned potential (OrbMol-v2) plus a model of solvation, 4 runs (7 to 9 atoms): 21 to 279 s each on 4 vCPUs (AMD EPYC).", "relaxation of the lowest candidates by B3LYP-D4 in C-PCM water, in PySCF, 5 runs (7 to 18 atoms): 22 to 246 s each on 4 vCPUs (AMD EPYC, Intel Xeon).", "vibrations by B3LYP-D4 in C-PCM water, in PySCF, 4 runs (7 to 9 atoms): 50 to 100 s each on 4 vCPUs (AMD EPYC).", "search by a learned potential (OrbMol-v2) plus a model of solvation (18 atoms): 634 s on 16 vCPUs (AMD EPYC).", "def2-TZVPD single points in PySCF, in four functionals in SMD water, and in ωB97M-V also in C-PCM and a vacuum, 5 runs (7 to 18 atoms): 44 to 325 s each on 4 vCPUs (AMD EPYC)."]}